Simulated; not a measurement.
{"formula": "Sb4O5F2", "space_group": "P2_1/c", "property": "electric field gradients and quadrupole couplings", "method": {"name": "r²SCAN+rVV10", "program": "dft", "known_error": "In our tests on 74 crystals, 83 quadrupole couplings of various elements lay typically 10% from the measured ones, and within 25% four times in five, though small ones can be far off."}, "notes": ["The gradients are for atoms at rest. Vzz is the tensor's principal value of largest size. A coupling is the size of eQVzz/h, for the isotope's tabulated quadrupole moment Q (Stone, IAEA, INDC(NDS)-0833, 2021). A site's number counts its element's sites in the structure's order.", "Spin–orbit coupling is left out, which can move the gradients at and beside Sb. In our tests it moved some heavy elements' by next to nothing, and Bi's in Bi₂Se₃ by over half.", "The remaining notes are on the crystal's structure and ground state.", "The gap in r²SCAN+rVV10 is typically 20 to 30% too narrow, by our tests."], "values": {"sites": {"Sb1": {"Vzz_1e21_V_per_m2": -38.3, "asymmetry": 0.29, "Vzz_axis": "at 46° to its shortest bond (to O)", "isotope": "121Sb", "quadrupole_coupling_size_MHz": 503, "highest_NQR_line_MHz": 148}, "Sb2": {"Vzz_1e21_V_per_m2": -37.4, "asymmetry": 0.44, "Vzz_axis": "at 43° to its shortest bond (to O)", "isotope": "121Sb", "quadrupole_coupling_size_MHz": 491, "highest_NQR_line_MHz": 142}, "O1": {"Vzz_1e21_V_per_m2": 13.2, "asymmetry": 0.2, "isotope": "17O", "quadrupole_coupling_size_MHz": 8.18, "highest_NQR_line_MHz": 2.43}, "O2": {"Vzz_1e21_V_per_m2": -8.0, "asymmetry": 0.52, "isotope": "17O", "quadrupole_coupling_size_MHz": 4.95, "highest_NQR_line_MHz": 1.42}, "O3": {"Vzz_1e21_V_per_m2": -8.74, "asymmetry": 0.66, "isotope": "17O", "quadrupole_coupling_size_MHz": 5.41, "highest_NQR_line_MHz": 1.51}, "F": {"Vzz_1e21_V_per_m2": 9.09, "asymmetry": 0.04}}}, "structure": {"cell": {"a": 5.739, "b": 5.067, "c": 13.383, "beta": 95.21}, "sites": [["Sb", "4e", 0.1976, 0.2244, 0.5555], ["Sb", "4e", 0.2431, 0.5843, 0.7981], ["O", "2a", 0, 0, 0], ["O", "4e", 0.0706, 0.0157, 0.4164], ["O", "4e", 0.0987, 0.1795, 0.2051], ["F", "4e", 0.457, 0.212, 0.3616]], "relaxed_in": "r²SCAN+rVV10", "starting_structure": "a calculated one from the Materials Project"}, "ground_state": {"method": "r²SCAN+rVV10", "program": "dft", "energy_above_hull_meV_per_atom": 45, "magnetic_order": "none"}, "notes_on_the_results": {"notes": ["By Löwdin's projections, Sb1's p orbital along the axis of Vzz holds 0.85 electrons, and the two across it 0.51 each on average; Sb2's p orbital along the axis of Vzz holds 0.82 electrons, and the two across it 0.50 each on average. These counts move charge from anions to cations, so they compare only between sites with like neighbours, and to about 0.03 electron. In our tests such counts followed large changes of a gradient, but not always those of about 10%.", "The remaining notes are on the crystal's structure and ground state.", "Another structure of this formula, one from the Materials Project in space group Pnma, whose strongest bonds, judged by their lengths, form chains, lies 16 meV per atom below the crystal."]}, "run_times": {"this_property": ["r²SCAN+rVV10 single point with electric field gradients (22 atoms, 100 k-points): 13 s on 16 vCPUs (AMD EPYC).", "r²SCAN+rVV10 single point (22 atoms, 100 k-points): 19 s on 16 vCPUs (AMD EPYC).", "Together these used 8.5 vCPU-minutes."]}}